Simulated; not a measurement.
{"formula": "Ag8In4Ga", "space_group": "Pmm2", "property": "electric field gradients and quadrupole couplings", "method": {"name": "r²SCAN", "program": "dft", "known_error": "In our tests on 74 crystals, 83 quadrupole couplings of various elements lay typically 10% from the measured ones, and within 25% four times in five, though small ones can be far off."}, "notes": ["The gradients are for atoms at rest. Vzz is the tensor's principal value of largest size. A coupling is the size of eQVzz/h, for the isotope's tabulated quadrupole moment Q (Stone, IAEA, INDC(NDS)-0833, 2021). A site's number counts its element's sites in the structure's order.", "Spin–orbit coupling is left out, which can move the gradients at and beside In. In our tests it moved some heavy elements' by next to nothing, and Bi's in Bi₂Se₃ by over half."], "caution": "Some of these results are doubtful; see the notes after them.", "structure": {"cell": {"a": 3.836, "b": 4.338, "c": 15.37}, "sites": [["Ag", "1a", 0, 0, 0], ["Ag", "1a", 0, 0, 0.2753], ["Ag", "1b", 0, 0.5, 0.4246], ["Ag", "1b", 0, 0.5, 0.7219], ["Ag", "1c", 0.5, 0, 0.138], ["Ag", "1c", 0.5, 0, 0.7133], ["Ag", "1d", 0.5, 0.5, 0.2757], ["Ag", "1d", 0.5, 0.5, 0.5712], ["In", "1a", 0, 0, 0.5747], ["In", "1b", 0, 0.5, 0.1255], ["In", "1c", 0.5, 0, 0.4132], ["In", "1d", 0.5, 0.5, 0.9142], ["Ga", "1a", 0, 0, 0.8341]], "relaxed_in": "r²SCAN", "starting_structure": "a calculated one from the Alexandria database"}, "values": {"sites": {"Ag1": {"Vzz_1e21_V_per_m2": -7.16, "asymmetry": 0.42}, "Ag2": {"Vzz_1e21_V_per_m2": 1.82, "asymmetry": 0.6}, "Ag3": {"Vzz_1e21_V_per_m2": -1.9, "asymmetry": 0.22}, "Ag4": {"Vzz_1e21_V_per_m2": -2.17, "asymmetry": 0.64}, "Ag5": {"Vzz_1e21_V_per_m2": -1.61, "asymmetry": 0.21}, "Ag6": {"Vzz_1e21_V_per_m2": null}, "Ag7": {"Vzz_1e21_V_per_m2": -1.36, "asymmetry": 0.17}, "Ag8": {"Vzz_1e21_V_per_m2": -1.49, "asymmetry": 0.9}, "In1": {"Vzz_1e21_V_per_m2": -3.07, "asymmetry": 0.54, "isotope": "115In", "quadrupole_coupling_size_MHz": 57.3, "highest_NQR_line_MHz": 9.33}, "In2": {"Vzz_1e21_V_per_m2": -6.66, "asymmetry": 0.32, "isotope": "115In", "quadrupole_coupling_size_MHz": 124, "highest_NQR_line_MHz": 20.6}, "In3": {"Vzz_1e21_V_per_m2": -3.65, "asymmetry": 0.1, "isotope": "115In", "quadrupole_coupling_size_MHz": 68.1, "highest_NQR_line_MHz": 11.3}, "In4": {"Vzz_1e21_V_per_m2": -5.23, "asymmetry": 0.95, "isotope": "115In", "quadrupole_coupling_size_MHz": 97.6, "highest_NQR_line_MHz": 15.0}, "Ga": {"Vzz_1e21_V_per_m2": -7.55, "asymmetry": 0.26, "Vzz_axis": "along c (towards a neighbouring Ag)", "isotope": "69Ga", "quadrupole_coupling_size_MHz": 31.2, "highest_NQR_line_MHz": 15.8}}}, "ground_state": {"method": "r²SCAN", "program": "dft", "energy_above_hull_meV_per_atom": 77, "magnetic_order": "none"}, "notes_on_the_results": {"notes": ["In 10²¹ V/m², Vzz comes out as −1.3 (asymmetry 0.65) at Ag6. That isn't given as a value, since it changes much with the k-points.", "By Löwdin's projections, Ga's p orbital along the axis of Vzz holds 0.94 electrons, and the two across it 0.72 each on average. These counts move charge from anions to cations, so they compare only between sites with like neighbours, and to about 0.03 electron. In our tests such counts followed large changes of a gradient, but not always those of about 10%.", "At Ag1, Ag2, Ag3, Ag4, Ag5, Ag7, Ag8, In1, In2, In3 and In4, a coarser mesh of k-points may change the gradient by up to a quarter, or by 0.04 × 10²¹ V/m² where it is small.", "Where the asymmetry is near 1, Vzz's sign and axis say little."]}, "run_times": {"this_property": ["r²SCAN single point with electric field gradients, 2 runs (13 atoms): 40 s (336 k-points) and 76 s (720 k-points) on 16 vCPUs (Intel Xeon).", "r²SCAN single point (13 atoms, 360 k-points): 56 s on 16 vCPUs (Intel Xeon).", "Together these used 46 vCPU-minutes."]}}